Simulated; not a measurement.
{"material": "amorphous Hf₀.₈In₀.₂O₁.₉ on GaN", "family": "amorphous insulators on GaN and silicon carbide", "design": {"channel": "GaN", "host": "Hf", "guest": "In", "share": 0.2, "nitrogen": 0}, "what": "one periodic stack of amorphous Hf₀.₈In₀.₂O₁.₉ and GaN(0001), with two interfaces", "formula": "Ga120Hf32In8H18N120O85", "method": "Quenched from the melt with the learned potential PET-MAD, and partly relaxed in r²SCAN with the channel's inner planes held. The barriers use this stack's line-up, HSE06 edges for the channel, and dielectric-dependent PBE0 edges for the vibrating glass. The channel is two mirrored halves, whose backs are capped with hydrogen and face each other across a gap.", "check_against_measurements": {"summary": "Barriers for holes were compared with 18 photoemission values from three groups, mostly of simple oxides on GaN. A change of insulator within one group's values was 0.63 eV off, against 1.03 eV for predicting no change, but among the metal oxides alone it was hardly better than predicting no change. Barriers for electrons failed the same check (1.6 eV off, no better than no change), and oxynitrides, the interface's own dipole and the other properties are unchecked.", "properties": {"barrier for holes": {"bar": "missed, with an error in a change of 0.63 eV, where 0.5 was allowed and predicting no change gives 1.03", "least_change_taken_as_resolved": "0.65 eV"}}, "failed": {"barrier for electrons": "an error in a change of 1.63 eV, against a bar of 0.50 and 1.60 for predicting no change"}}, "known_limit": "Against 12 measured cases on GaN and SiC, ten of this method's conduction edges were within about 0.8 eV, as often high as low. MgO's was about 3 eV too low, and that of an oxide of Al and Ti 1.5 eV too high. So a change in the barrier for electrons between insulators was no better than predicting none.", "caveats": ["By our own rule, a cell is partly crystallised if its cations' strongest Bragg peak is over half a perfect crystal's. Glassy ones have 0.15 to 0.4 of it, and some lie between.", "The hybrid's gaps of these glasses can miss those of real films by about 2 eV either way. Silica's is 9.9 eV against a measured 8.9 (Afanas'ev and Stesmans, 2000), and MgO's barriers on GaN are 2.3 eV for holes and 0.1 for electrons, against a measured 1.2 and 2.8 (Supardan and colleagues, 2019)."], "against_photoemission": "This very pair wasn't compared. In the check's HfO₂ on GaN, the barrier for holes is 0.31 eV above the median of 2 series of measurements (whose values span 1.3 eV). This design may miss by another amount.", "quench_ps": 13.8, "partly_crystallised": false, "strongest_bragg_peak_of_the_cations": 0.301, "barriers_ev": {"electrons": 0.528, "holes": 1.303}, "r2scan_gap_at_one_k_point_ev": 2.431, "largest_force_left_ev_angstrom": 0.156, "structure_from_learned_potential": {"lattice_angstrom": [[9.567, 5.524, 0.0], [-9.567, 5.524, 0.0], [0.0, 0.0, 46.92]], "sites_fractional": [["Ga", 0.0025, 0.4976, 0.5984], ["Ga", 0.1641, 0.8306, 0.5969], ["Ga", 0.0063, 0.0059, 0.5968], ["Ga", 0.174, 0.3396, 0.5942], ["Ga", 0.3349, 0.6699, 0.5984], ["Ga", 0.3362, 0.1747, 0.5994], ["Ga", 0.5064, 0.508, 0.5975], ["Ga", 0.6683, 0.839, 0.5965], ["Ga", 0.5013, 0.0049, 0.5978], ["Ga", 0.6711, 0.3391, 0.5992], ["Ga", 0.834, 0.6741, 0.5999], ["Ga", 0.8356, 0.1673, 0.5977], ["N", 0.1662, 0.6652, 0.5837], ["N", 0.3324, 0.0037, 0.5859], ["N", 0.1732, 0.1721, 0.5831], ["N", 0.3405, 0.5078, 0.5834], ["N", 0.4996, 0.8381, 0.5841], ["N", 0.5046, 0.3389, 0.5846], ["N", 0.6701, 0.6726, 0.5838], ["N", 0.8375, 0.0036, 0.5839], ["N", 0.6708, 0.1716, 0.5846], ["N", 0.8379, 0.5065, 0.5862], ["N", 0.0002, 0.8349, 0.5837], ["N", 0.001, 0.3321, 0.5837], ["Ga", 0.1666, 0.6661, 0.5426], ["Ga", 0.333, 0.0008, 0.5433], ["Ga", 0.168, 0.1668, 0.5421], ["Ga", 0.3352, 0.502, 0.5422], ["Ga", 0.4994, 0.8336, 0.5427], ["Ga", 0.5006, 0.3339, 0.5431], ["Ga", 0.6675, 0.6672, 0.5426], ["Ga", 0.8341, 0.0006, 0.5424], ["Ga", 0.6674, 0.1676, 0.5429], ["Ga", 0.834, 0.5013, 0.5437], ["Ga", 0.9994, 0.8328, 0.5426], ["Ga", 0.9995, 0.3331, 0.5423], ["N", 0.0, 0.5, 0.529], ["N", 0.1667, 0.8333, 0.529], ["N", 0.0, 0.0, 0.529], ["N", 0.1667, 0.3333, 0.529], ["N", 0.3333, 0.6667, 0.529], ["N", 0.3333, 0.1667, 0.529], ["N", 0.5, 0.5, 0.529], ["N", 0.6667, 0.8333, 0.529], ["N", 0.5, 0.0, 0.529], ["N", 0.6667, 0.3333, 0.529], ["N", 0.8333, 0.6667, 0.529], ["N", 0.8333, 0.1667, 0.529], ["Ga", 0.0, 0.5, 0.4873], ["Ga", 0.1667, 0.8333, 0.4873], ["Ga", 0.0, 0.0, 0.4873], ["Ga", 0.1667, 0.3333, 0.4873], ["Ga", 0.3333, 0.6667, 0.4873], ["Ga", 0.3333, 0.1667, 0.4873], ["Ga", 0.5, 0.5, 0.4873], ["Ga", 0.6667, 0.8333, 0.4873], ["Ga", 0.5, 0.0, 0.4873], ["Ga", 0.6667, 0.3333, 0.4873], ["Ga", 0.8333, 0.6667, 0.4873], ["Ga", 0.8333, 0.1667, 0.4873], ["N", 0.1667, 0.6667, 0.4736], ["N", 0.3333, 1.0, 0.4736], ["N", 0.1667, 0.1667, 0.4736], ["N", 0.3333, 0.5, 0.4736], ["N", 0.5, 0.8333, 0.4736], ["N", 0.5, 0.3333, 0.4736], ["N", 0.6667, 0.6667, 0.4736], ["N", 0.8333, 1.0, 0.4736], ["N", 0.6667, 0.1667, 0.4736], ["N", 0.8333, 0.5, 0.4736], ["N", 0.0, 0.8333, 0.4736], ["N", 1.0, 0.3333, 0.4736], ["Ga", 0.1667, 0.6667, 0.4319], ["Ga", 0.3333, 1.0, 0.4319], ["Ga", 0.1667, 0.1667, 0.4319], ["Ga", 0.3333, 0.5, 0.4319], ["Ga", 0.5, 0.8333, 0.4319], ["Ga", 0.5, 0.3333, 0.4319], ["Ga", 0.6667, 0.6667, 0.4319], ["Ga", 0.8333, 1.0, 0.4319], ["Ga", 0.6667, 0.1667, 0.4319], ["Ga", 0.8333, 0.5, 0.4319], ["Ga", 0.0, 0.8333, 0.4319], ["Ga", 1.0, 0.3333, 0.4319], ["N", 0.0, 0.5, 0.4183], ["N", 0.1667, 0.8333, 0.4183], ["N", 0.0, 0.0, 0.4183], ["N", 0.1667, 0.3333, 0.4183], ["N", 0.3333, 0.6667, 0.4183], ["N", 0.3333, 0.1667, 0.4183], ["N", 0.5, 0.5, 0.4183], ["N", 0.6667, 0.8333, 0.4183], ["N", 0.5, 0.0, 0.4183], ["N", 0.6667, 0.3333, 0.4183], ["N", 0.8333, 0.6667, 0.4183], ["N", 0.8333, 0.1667, 0.4183], ["Ga", 0.0, 0.5, 0.3766], ["Ga", 0.1667, 0.8333, 0.3766], ["Ga", 0.0, 0.0, 0.3766], ["Ga", 0.1667, 0.3333, 0.3766], ["Ga", 0.3333, 0.6667, 0.3766], ["Ga", 0.3333, 0.1667, 0.3766], ["Ga", 0.5, 0.5, 0.3766], ["Ga", 0.6667, 0.8333, 0.3766], ["Ga", 0.5, 0.0, 0.3766], ["Ga", 0.6667, 0.3333, 0.3766], ["Ga", 0.8333, 0.6667, 0.3766], ["Ga", 0.8333, 0.1667, 0.3766], ["N", 0.1667, 0.6667, 0.3629], ["N", 0.3333, 1.0, 0.3629], ["N", 0.1667, 0.1667, 0.3629], ["N", 0.3333, 0.5, 0.3629], ["N", 0.5, 0.8333, 0.3629], ["N", 0.5, 0.3333, 0.3629], ["N", 0.6667, 0.6667, 0.3629], ["N", 0.8333, 1.0, 0.3629], ["N", 0.6667, 0.1667, 0.3629], ["N", 0.8333, 0.5, 0.3629], ["N", 0.0, 0.8333, 0.3629], ["N", 1.0, 0.3333, 0.3629], ["H", 0.3333, 1.0, 0.3412], ["H", 0.1667, 0.1667, 0.3412], ["H", 0.3333, 0.5, 0.3412], ["H", 0.5, 0.8333, 0.3412], ["H", 0.6667, 0.6667, 0.3412], ["H", 0.6667, 0.1667, 0.3412], ["H", 0.8333, 0.5, 0.3412], ["H", 0.0, 0.8333, 0.3412], ["H", 1.0, 0.3333, 0.3412], ["Ga", 0.9968, 0.4941, 0.0013], ["Ga", 0.1652, 0.8299, 0.0009], ["Ga", 0.998, 0.0008, 0.0006], ["Ga", 0.1681, 0.3341, 0.0005], ["Ga", 0.3316, 0.6627, 0.0002], ["Ga", 0.3286, 0.1639, 0.0007], ["Ga", 0.4962, 0.4969, 0.0004], ["Ga", 0.6634, 0.8259, 0.9997], ["Ga", 0.4995, 0.0002, 0.9977], ["Ga", 0.6625, 0.3322, 0.0023], ["Ga", 0.8357, 0.6637, 0.9998], ["Ga", 0.8294, 0.1623, 0.9995], ["N", 0.1634, 0.6624, 0.014], ["N", 0.3319, 0.9973, 0.0134], ["N", 0.1633, 0.1656, 0.0145], ["N", 0.3325, 0.4978, 0.0149], ["N", 0.4996, 0.8323, 0.0124], ["N", 0.4947, 0.3298, 0.0141], ["N", 0.6681, 0.6631, 0.0137], ["N", 0.8279, 0.9963, 0.0134], ["N", 0.6656, 0.1645, 0.0136], ["N", 0.8329, 0.4989, 0.0147], ["N", 0.9988, 0.8334, 0.0131], ["N", 0.997, 0.3274, 0.0133], ["Ga", 0.1666, 0.6661, 0.0554], ["Ga", 0.3338, 0.9999, 0.055], ["Ga", 0.1665, 0.1668, 0.0556], ["Ga", 0.3334, 0.4998, 0.0557], ["Ga", 0.5001, 0.8336, 0.0545], ["Ga", 0.4989, 0.333, 0.0555], ["Ga", 0.6671, 0.6663, 0.0551], ["Ga", 0.8324, 0.9996, 0.0551], ["Ga", 0.6664, 0.1656, 0.0551], ["Ga", 0.8336, 0.5004, 0.0558], ["Ga", 0.9998, 0.8334, 0.0551], ["Ga", 0.9996, 0.3322, 0.0552], ["N", 0.0, 0.5, 0.069], ["N", 0.1667, 0.8333, 0.069], ["N", 0.0, 0.0, 0.069], ["N", 0.1667, 0.3333, 0.069], ["N", 0.3333, 0.6667, 0.069], ["N", 0.3333, 0.1667, 0.069], ["N", 0.5, 0.5, 0.069], ["N", 0.6667, 0.8333, 0.069], ["N", 0.5, 0.0, 0.069], ["N", 0.6667, 0.3333, 0.069], ["N", 0.8333, 0.6667, 0.069], ["N", 0.8333, 0.1667, 0.069], ["Ga", 0.0, 0.5, 0.1107], ["Ga", 0.1667, 0.8333, 0.1107], ["Ga", 0.0, 0.0, 0.1107], ["Ga", 0.1667, 0.3333, 0.1107], ["Ga", 0.3333, 0.6667, 0.1107], ["Ga", 0.3333, 0.1667, 0.1107], ["Ga", 0.5, 0.5, 0.1107], ["Ga", 0.6667, 0.8333, 0.1107], ["Ga", 0.5, 0.0, 0.1107], ["Ga", 0.6667, 0.3333, 0.1107], ["Ga", 0.8333, 0.6667, 0.1107], ["Ga", 0.8333, 0.1667, 0.1107], ["N", 0.1667, 0.6667, 0.1243], ["N", 0.3333, 1.0, 0.1243], ["N", 0.1667, 0.1667, 0.1243], ["N", 0.3333, 0.5, 0.1243], ["N", 0.5, 0.8333, 0.1243], ["N", 0.5, 0.3333, 0.1243], ["N", 0.6667, 0.6667, 0.1243], ["N", 0.8333, 1.0, 0.1243], ["N", 0.6667, 0.1667, 0.1243], ["N", 0.8333, 0.5, 0.1243], ["N", 0.0, 0.8333, 0.1243], ["N", 1.0, 0.3333, 0.1243], ["Ga", 0.1667, 0.6667, 0.1661], ["Ga", 0.3333, 1.0, 0.1661], ["Ga", 0.1667, 0.1667, 0.1661], ["Ga", 0.3333, 0.5, 0.1661], ["Ga", 0.5, 0.8333, 0.1661], ["Ga", 0.5, 0.3333, 0.1661], ["Ga", 0.6667, 0.6667, 0.1661], ["Ga", 0.8333, 1.0, 0.1661], ["Ga", 0.6667, 0.1667, 0.1661], ["Ga", 0.8333, 0.5, 0.1661], ["Ga", 0.0, 0.8333, 0.1661], ["Ga", 1.0, 0.3333, 0.1661], ["N", 0.0, 0.5, 0.1797], ["N", 0.1667, 0.8333, 0.1797], ["N", 0.0, 0.0, 0.1797], ["N", 0.1667, 0.3333, 0.1797], ["N", 0.3333, 0.6667, 0.1797], ["N", 0.3333, 0.1667, 0.1797], ["N", 0.5, 0.5, 0.1797], ["N", 0.6667, 0.8333, 0.1797], ["N", 0.5, 0.0, 0.1797], ["N", 0.6667, 0.3333, 0.1797], ["N", 0.8333, 0.6667, 0.1797], ["N", 0.8333, 0.1667, 0.1797], ["Ga", 0.0, 0.5, 0.2214], ["Ga", 0.1667, 0.8333, 0.2214], ["Ga", 0.0, 0.0, 0.2214], ["Ga", 0.1667, 0.3333, 0.2214], ["Ga", 0.3333, 0.6667, 0.2214], ["Ga", 0.3333, 0.1667, 0.2214], ["Ga", 0.5, 0.5, 0.2214], ["Ga", 0.6667, 0.8333, 0.2214], ["Ga", 0.5, 0.0, 0.2214], ["Ga", 0.6667, 0.3333, 0.2214], ["Ga", 0.8333, 0.6667, 0.2214], ["Ga", 0.8333, 0.1667, 0.2214], ["N", 0.1667, 0.6667, 0.2351], ["N", 0.3333, 1.0, 0.2351], ["N", 0.1667, 0.1667, 0.2351], ["N", 0.3333, 0.5, 0.2351], ["N", 0.5, 0.8333, 0.2351], ["N", 0.5, 0.3333, 0.2351], ["N", 0.6667, 0.6667, 0.2351], ["N", 0.8333, 1.0, 0.2351], ["N", 0.6667, 0.1667, 0.2351], ["N", 0.8333, 0.5, 0.2351], ["N", 0.0, 0.8333, 0.2351], ["N", 1.0, 0.3333, 0.2351], ["H", 0.3333, 1.0, 0.2568], ["H", 0.1667, 0.1667, 0.2568], ["H", 0.3333, 0.5, 0.2568], ["H", 0.5, 0.8333, 0.2568], ["H", 0.6667, 0.6667, 0.2568], ["H", 0.6667, 0.1667, 0.2568], ["H", 0.8333, 0.5, 0.2568], ["H", 0.0, 0.8333, 0.2568], ["H", 1.0, 0.3333, 0.2568], ["O", 0.3678, 0.2174, 0.6388], ["Hf", 0.6623, 0.0179, 0.6614], ["O", 0.3648, 0.3567, 0.809], ["O", 0.6189, 0.2581, 0.7798], ["O", 0.8138, 0.1534, 0.9574], ["O", 0.4659, 0.6152, 0.9075], ["Hf", 0.0174, 0.8686, 0.6595], ["O", 0.839, 0.3307, 0.8665], ["O", 0.1949, 0.8408, 0.8487], ["O", 0.9885, 0.0282, 0.9617], ["Hf", 0.27, 0.5032, 0.9317], ["Hf", 0.7336, 0.6983, 0.8232], ["O", 0.1803, 0.3365, 0.9612], ["O", 0.2793, 0.443, 0.8605], ["O", 0.8084, 0.894, 0.7999], ["Hf", 0.5709, 0.0581, 0.8888], ["Hf", 0.6572, 0.7068, 0.6631], ["O", 0.6586, 0.855, 0.6354], ["Hf", 0.8186, 0.9874, 0.9365], ["O", 0.535, 0.9212, 0.7381], ["Hf", 0.7443, 0.4343, 0.8777], ["O", 0.0673, 0.367, 0.7533], ["O", 0.9394, 0.5112, 0.7475], ["O", 0.015, 0.6938, 0.6868], ["O", 0.1847, 0.6261, 0.9163], ["O", 0.3122, 0.6697, 0.6367], ["O", 0.1936, 0.3508, 0.6336], ["O", 0.3839, 0.7442, 0.8494], ["O", 0.8874, 0.1829, 0.6958], ["O", 0.6052, 0.8454, 0.6872], ["Hf", 0.379, 0.5753, 0.8278], ["O", 0.8421, 0.6103, 0.8524], ["O", 0.6705, 0.3393, 0.6384], ["O", 0.2428, 0.6933, 0.7409], ["O", 0.4356, 0.5565, 0.6891], ["O", 0.68, 0.9691, 0.9018], ["O", 0.5085, 0.5151, 0.9618], ["Hf", 0.3742, 0.912, 0.8228], ["O", 0.5571, 0.6768, 0.8033], ["Hf", 0.9524, 0.3676, 0.7185], ["Hf", 0.1611, 0.1739, 0.9357], ["O", 0.1663, 0.9803, 0.6889], ["O", 0.0792, 0.0014, 0.8547], ["O", 0.019, 0.4667, 0.6373], ["Hf", 0.1269, 0.5694, 0.7727], ["O", 0.8087, 0.4061, 0.7029], ["In", 0.889, 0.0079, 0.7115], ["O", 0.5304, 0.3329, 0.8584], ["O", 0.0735, 0.093, 0.7935], ["O", 0.3153, 0.6326, 0.9626], ["Hf", 0.0265, 0.6742, 0.8279], ["Hf", 0.4898, 0.2868, 0.8158], ["O", 0.972, 0.4733, 0.9616], ["Hf", 0.1579, 0.6516, 0.6597], ["In", 0.3229, 0.9898, 0.9405], ["Hf", 0.4431, 0.4381, 0.8826], ["O", 0.6903, 0.816, 0.96], ["O", 0.7901, 0.8859, 0.7465], ["Hf", 0.4324, 0.7526, 0.7141], ["O", 0.0625, 0.7607, 0.8997], ["Hf", 0.3513, 0.3765, 0.6615], ["O", 0.6886, 0.5963, 0.6956], ["O", 0.2928, 0.1432, 0.962], ["Hf", 0.5154, 0.4979, 0.7242], ["In", 0.2002, 0.3019, 0.7764], ["O", 0.3461, 0.3348, 0.7434], ["Hf", 0.0271, 0.6464, 0.9366], ["In", 0.6113, 0.8317, 0.7716], ["In", 0.1842, 0.8382, 0.7188], ["In", 0.6323, 0.7771, 0.8829], ["Hf", 0.2346, 0.742, 0.8806], ["O", 0.3207, 0.0321, 0.7382], ["O", 0.3137, 0.3385, 0.9139], ["O", 0.0889, 0.4661, 0.6882], ["O", 0.8009, 0.8577, 0.8538], ["O", 0.1562, 0.8137, 0.9611], ["O", 0.5153, 0.5337, 0.6373], ["O", 0.6022, 0.1181, 0.6872], ["O", 0.6662, 0.4871, 0.8083], ["O", 0.6924, 0.5232, 0.7472], ["O", 0.1907, 0.0287, 0.9134], ["Hf", 0.7892, 0.3165, 0.9402], ["O", 0.1701, 0.2639, 0.6839], ["O", 0.4972, 0.6504, 0.7422], ["O", 0.9489, 0.5047, 0.8014], ["O", 0.6324, 0.5048, 0.9038], ["O", 0.8446, 0.1595, 0.6388], ["O", 0.3811, 0.9217, 0.9016], ["O", 0.3008, 0.7825, 0.6889], ["O", 0.9273, 0.7535, 0.8023], ["O", 0.6699, 0.3455, 0.9636], ["O", 0.9856, 0.2116, 0.8425], ["O", 0.5004, 0.0185, 0.9592], ["In", 0.2503, 0.1586, 0.7152], ["O", 0.8652, 0.4889, 0.9137], ["Hf", 0.0122, 0.9139, 0.8915], ["O", 0.0818, 0.3608, 0.9088], ["Hf", 0.8526, 0.5964, 0.7145], ["O", 0.8481, 0.6563, 0.9591], ["O", 0.8221, 0.7109, 0.6385], ["O", 0.2364, 0.501, 0.7961], ["O", 0.451, 0.3098, 0.6912], ["O", 0.5208, 0.0365, 0.6371], ["Hf", 0.0296, 0.3015, 0.6593], ["Hf", 0.9583, 0.035, 0.8302], ["Hf", 0.9585, 0.9098, 0.7683], ["O", 0.3784, 0.0809, 0.8048], ["O", 0.5264, 0.0476, 0.8492], ["O", 0.0452, 0.0192, 0.6345], ["O", 0.9863, 0.7797, 0.7407], ["O", 0.9837, 0.0711, 0.9089], ["O", 0.1976, 0.7391, 0.7998], ["O", 0.0953, 0.5695, 0.8563], ["Hf", 0.0381, 0.3703, 0.8688], ["O", 0.1256, 0.7892, 0.6357], ["O", 0.5092, 0.922, 0.7933], ["In", 0.4806, 0.0514, 0.7629], ["O", 0.06, 0.0738, 0.7384], ["Hf", 0.5277, 0.2106, 0.6627], ["Hf", 0.6737, 0.6284, 0.9392], ["Hf", 0.7709, 0.4533, 0.7778], ["O", 0.5593, 0.6058, 0.8536], ["O", 0.8006, 0.8049, 0.9118], ["O", 0.6439, 0.2402, 0.9073], ["O", 0.8551, 0.8673, 0.6807]]}, "structure_after_r2scan": {"lattice_angstrom": [[9.567, 5.524, 0.0], [-9.567, 5.524, 0.0], [0.0, 0.0, 46.92]], "sites_fractional": [["Ga", 0.0018, 0.4963, 0.5983], ["Ga", 0.1632, 0.8289, 0.597], ["Ga", 0.0056, 0.005, 0.597], ["Ga", 0.1735, 0.3387, 0.5942], ["Ga", 0.3339, 0.6687, 0.5985], ["Ga", 0.3363, 0.1733, 0.5993], ["Ga", 0.5056, 0.5065, 0.5974], ["Ga", 0.6677, 0.8378, 0.5967], ["Ga", 0.5013, 0.0038, 0.5979], ["Ga", 0.6707, 0.3381, 0.5992], ["Ga", 0.8331, 0.6727, 0.5997], ["Ga", 0.8347, 0.1663, 0.5975], ["N", 0.1656, 0.6642, 0.5837], ["N", 0.332, 0.0021, 0.586], ["N", 0.1729, 0.171, 0.5833], ["N", 0.3399, 0.5069, 0.5835], ["N", 0.4992, 0.837, 0.5843], ["N", 0.5043, 0.338, 0.5846], ["N", 0.6693, 0.6717, 0.5838], ["N", 0.8368, 0.0026, 0.5839], ["N", 0.6702, 0.1708, 0.5845], ["N", 0.8374, 0.5056, 0.5862], ["N", 0.9998, 0.8344, 0.5839], ["N", 0.0007, 0.3311, 0.5836], ["Ga", 0.1665, 0.666, 0.5426], ["Ga", 0.333, 0.0005, 0.5434], ["Ga", 0.1679, 0.1667, 0.5422], ["Ga", 0.3352, 0.502, 0.5423], ["Ga", 0.4993, 0.8336, 0.5428], ["Ga", 0.5006, 0.3339, 0.5431], ["Ga", 0.6674, 0.6672, 0.5426], ["Ga", 0.834, 0.0004, 0.5425], ["Ga", 0.6673, 0.1675, 0.5429], ["Ga", 0.834, 0.5013, 0.5437], ["Ga", 0.9993, 0.8328, 0.5428], ["Ga", 0.9995, 0.333, 0.5422], ["N", 0.0, 0.5, 0.529], ["N", 0.1667, 0.8333, 0.529], ["N", 0.0, 0.0, 0.529], ["N", 0.1667, 0.3333, 0.529], ["N", 0.3333, 0.6667, 0.529], ["N", 0.3333, 0.1667, 0.529], ["N", 0.5, 0.5, 0.529], ["N", 0.6667, 0.8333, 0.529], ["N", 0.5, 0.0, 0.529], ["N", 0.6667, 0.3333, 0.529], ["N", 0.8333, 0.6667, 0.529], ["N", 0.8333, 0.1667, 0.529], ["Ga", 0.0, 0.5, 0.4873], ["Ga", 0.1667, 0.8333, 0.4873], ["Ga", 0.0, 0.0, 0.4873], ["Ga", 0.1667, 0.3333, 0.4873], ["Ga", 0.3333, 0.6667, 0.4873], ["Ga", 0.3333, 0.1667, 0.4873], ["Ga", 0.5, 0.5, 0.4873], ["Ga", 0.6667, 0.8333, 0.4873], ["Ga", 0.5, 0.0, 0.4873], ["Ga", 0.6667, 0.3333, 0.4873], ["Ga", 0.8333, 0.6667, 0.4873], ["Ga", 0.8333, 0.1667, 0.4873], ["N", 0.1667, 0.6667, 0.4736], ["N", 0.3333, 1.0, 0.4736], ["N", 0.1667, 0.1667, 0.4736], ["N", 0.3333, 0.5, 0.4736], ["N", 0.5, 0.8333, 0.4736], ["N", 0.5, 0.3333, 0.4736], ["N", 0.6667, 0.6667, 0.4736], ["N", 0.8333, 1.0, 0.4736], ["N", 0.6667, 0.1667, 0.4736], ["N", 0.8333, 0.5, 0.4736], ["N", 0.0, 0.8333, 0.4736], ["N", 1.0, 0.3333, 0.4736], ["Ga", 0.1667, 0.6667, 0.4319], ["Ga", 0.3333, 1.0, 0.4319], ["Ga", 0.1667, 0.1667, 0.4319], ["Ga", 0.3333, 0.5, 0.4319], ["Ga", 0.5, 0.8333, 0.4319], ["Ga", 0.5, 0.3333, 0.4319], ["Ga", 0.6667, 0.6667, 0.4319], ["Ga", 0.8333, 1.0, 0.4319], ["Ga", 0.6667, 0.1667, 0.4319], ["Ga", 0.8333, 0.5, 0.4319], ["Ga", 0.0, 0.8333, 0.4319], ["Ga", 1.0, 0.3333, 0.4319], ["N", 0.0, 0.5, 0.4183], ["N", 0.1667, 0.8333, 0.4183], ["N", 0.0, 0.0, 0.4183], ["N", 0.1667, 0.3333, 0.4183], ["N", 0.3333, 0.6667, 0.4183], ["N", 0.3333, 0.1667, 0.4183], ["N", 0.5, 0.5, 0.4183], ["N", 0.6667, 0.8333, 0.4183], ["N", 0.5, 0.0, 0.4183], ["N", 0.6667, 0.3333, 0.4183], ["N", 0.8333, 0.6667, 0.4183], ["N", 0.8333, 0.1667, 0.4183], ["Ga", 0.0, 0.5, 0.3766], ["Ga", 0.1667, 0.8333, 0.3766], ["Ga", 0.0, 0.0, 0.3766], ["Ga", 0.1667, 0.3333, 0.3766], ["Ga", 0.3333, 0.6667, 0.3766], ["Ga", 0.3333, 0.1667, 0.3766], ["Ga", 0.5, 0.5, 0.3766], ["Ga", 0.6667, 0.8333, 0.3766], ["Ga", 0.5, 0.0, 0.3766], ["Ga", 0.6667, 0.3333, 0.3766], ["Ga", 0.8333, 0.6667, 0.3766], ["Ga", 0.8333, 0.1667, 0.3766], ["N", 0.1667, 0.6667, 0.3629], ["N", 0.3333, 1.0, 0.3629], ["N", 0.1667, 0.1667, 0.3629], ["N", 0.3333, 0.5, 0.3629], ["N", 0.5, 0.8333, 0.3629], ["N", 0.5, 0.3333, 0.3629], ["N", 0.6667, 0.6667, 0.3629], ["N", 0.8333, 1.0, 0.3629], ["N", 0.6667, 0.1667, 0.3629], ["N", 0.8333, 0.5, 0.3629], ["N", 0.0, 0.8333, 0.3629], ["N", 1.0, 0.3333, 0.3629], ["H", 0.3333, 1.0, 0.3412], ["H", 0.1667, 0.1667, 0.3412], ["H", 0.3333, 0.5, 0.3412], ["H", 0.5, 0.8333, 0.3412], ["H", 0.6667, 0.6667, 0.3412], ["H", 0.6667, 0.1667, 0.3412], ["H", 0.8333, 0.5, 0.3412], ["H", 0.0, 0.8333, 0.3412], ["H", 1.0, 0.3333, 0.3412], ["Ga", 0.9947, 0.4914, 0.0011], ["Ga", 0.1638, 0.828, 0.0006], ["Ga", 0.9983, 0.0025, 0.0005], ["Ga", 0.1665, 0.3331, 0.0007], ["Ga", 0.3331, 0.6679, 0.0022], ["Ga", 0.3304, 0.1631, 0.0008], ["Ga", 0.4952, 0.4986, 0.9998], ["Ga", 0.6662, 0.8295, 0.9988], ["Ga", 0.5006, 0.0004, 0.998], ["Ga", 0.6635, 0.332, 0.0006], ["Ga", 0.8365, 0.663, 0.0], ["Ga", 0.8272, 0.1609, 0.0002], ["N", 0.161, 0.661, 0.0142], ["N", 0.3311, 0.9954, 0.0134], ["N", 0.1653, 0.1663, 0.0143], ["N", 0.3318, 0.4989, 0.0146], ["N", 0.5036, 0.8351, 0.0132], ["N", 0.496, 0.3325, 0.0133], ["N", 0.6678, 0.6636, 0.0127], ["N", 0.8292, 0.9965, 0.0138], ["N", 0.6646, 0.1653, 0.0139], ["N", 0.8327, 0.4982, 0.0146], ["N", 0.9989, 0.8342, 0.0129], ["N", 0.9965, 0.3263, 0.0135], ["Ga", 0.1657, 0.6658, 0.0556], ["Ga", 0.3337, 0.9994, 0.055], ["Ga", 0.1667, 0.1669, 0.0555], ["Ga", 0.3334, 0.4996, 0.0557], ["Ga", 0.5016, 0.8348, 0.0549], ["Ga", 0.4995, 0.3335, 0.0551], ["Ga", 0.6669, 0.6665, 0.0548], ["Ga", 0.8324, 0.9995, 0.0552], ["Ga", 0.6661, 0.1661, 0.0551], ["Ga", 0.8332, 0.4999, 0.0556], ["Ga", 0.9998, 0.8336, 0.055], ["Ga", 0.9995, 0.3321, 0.0553], ["N", 0.0, 0.5, 0.069], ["N", 0.1667, 0.8333, 0.069], ["N", 0.0, 0.0, 0.069], ["N", 0.1667, 0.3333, 0.069], ["N", 0.3333, 0.6667, 0.069], ["N", 0.3333, 0.1667, 0.069], ["N", 0.5, 0.5, 0.069], ["N", 0.6667, 0.8333, 0.069], ["N", 0.5, 0.0, 0.069], ["N", 0.6667, 0.3333, 0.069], ["N", 0.8333, 0.6667, 0.069], ["N", 0.8333, 0.1667, 0.069], ["Ga", 0.0, 0.5, 0.1107], ["Ga", 0.1667, 0.8333, 0.1107], ["Ga", 0.0, 0.0, 0.1107], ["Ga", 0.1667, 0.3333, 0.1107], ["Ga", 0.3333, 0.6667, 0.1107], ["Ga", 0.3333, 0.1667, 0.1107], ["Ga", 0.5, 0.5, 0.1107], ["Ga", 0.6667, 0.8333, 0.1107], ["Ga", 0.5, 0.0, 0.1107], ["Ga", 0.6667, 0.3333, 0.1107], ["Ga", 0.8333, 0.6667, 0.1107], ["Ga", 0.8333, 0.1667, 0.1107], ["N", 0.1667, 0.6667, 0.1243], ["N", 0.3333, 1.0, 0.1243], ["N", 0.1667, 0.1667, 0.1243], ["N", 0.3333, 0.5, 0.1243], ["N", 0.5, 0.8333, 0.1243], ["N", 0.5, 0.3333, 0.1243], ["N", 0.6667, 0.6667, 0.1243], ["N", 0.8333, 1.0, 0.1243], ["N", 0.6667, 0.1667, 0.1243], ["N", 0.8333, 0.5, 0.1243], ["N", 0.0, 0.8333, 0.1243], ["N", 1.0, 0.3333, 0.1243], ["Ga", 0.1667, 0.6667, 0.1661], ["Ga", 0.3333, 1.0, 0.1661], ["Ga", 0.1667, 0.1667, 0.1661], ["Ga", 0.3333, 0.5, 0.1661], ["Ga", 0.5, 0.8333, 0.1661], ["Ga", 0.5, 0.3333, 0.1661], ["Ga", 0.6667, 0.6667, 0.1661], ["Ga", 0.8333, 1.0, 0.1661], ["Ga", 0.6667, 0.1667, 0.1661], ["Ga", 0.8333, 0.5, 0.1661], ["Ga", 0.0, 0.8333, 0.1661], ["Ga", 1.0, 0.3333, 0.1661], ["N", 0.0, 0.5, 0.1797], ["N", 0.1667, 0.8333, 0.1797], ["N", 0.0, 0.0, 0.1797], ["N", 0.1667, 0.3333, 0.1797], ["N", 0.3333, 0.6667, 0.1797], ["N", 0.3333, 0.1667, 0.1797], ["N", 0.5, 0.5, 0.1797], ["N", 0.6667, 0.8333, 0.1797], ["N", 0.5, 0.0, 0.1797], ["N", 0.6667, 0.3333, 0.1797], ["N", 0.8333, 0.6667, 0.1797], ["N", 0.8333, 0.1667, 0.1797], ["Ga", 0.0, 0.5, 0.2214], ["Ga", 0.1667, 0.8333, 0.2214], ["Ga", 0.0, 0.0, 0.2214], ["Ga", 0.1667, 0.3333, 0.2214], ["Ga", 0.3333, 0.6667, 0.2214], ["Ga", 0.3333, 0.1667, 0.2214], ["Ga", 0.5, 0.5, 0.2214], ["Ga", 0.6667, 0.8333, 0.2214], ["Ga", 0.5, 0.0, 0.2214], ["Ga", 0.6667, 0.3333, 0.2214], ["Ga", 0.8333, 0.6667, 0.2214], ["Ga", 0.8333, 0.1667, 0.2214], ["N", 0.1667, 0.6667, 0.2351], ["N", 0.3333, 1.0, 0.2351], ["N", 0.1667, 0.1667, 0.2351], ["N", 0.3333, 0.5, 0.2351], ["N", 0.5, 0.8333, 0.2351], ["N", 0.5, 0.3333, 0.2351], ["N", 0.6667, 0.6667, 0.2351], ["N", 0.8333, 1.0, 0.2351], ["N", 0.6667, 0.1667, 0.2351], ["N", 0.8333, 0.5, 0.2351], ["N", 0.0, 0.8333, 0.2351], ["N", 1.0, 0.3333, 0.2351], ["H", 0.3333, 1.0, 0.2568], ["H", 0.1667, 0.1667, 0.2568], ["H", 0.3333, 0.5, 0.2568], ["H", 0.5, 0.8333, 0.2568], ["H", 0.6667, 0.6667, 0.2568], ["H", 0.6667, 0.1667, 0.2568], ["H", 0.8333, 0.5, 0.2568], ["H", 0.0, 0.8333, 0.2568], ["H", 1.0, 0.3333, 0.2568], ["O", 0.3675, 0.2126, 0.6387], ["Hf", 0.6633, 0.0151, 0.6619], ["O", 0.3598, 0.3449, 0.8066], ["O", 0.6123, 0.2465, 0.7797], ["O", 0.8079, 0.145, 0.9597], ["O", 0.4697, 0.6239, 0.907], ["Hf", 0.0127, 0.8629, 0.6593], ["O", 0.7875, 0.3134, 0.8587], ["O", 0.184, 0.8202, 0.8499], ["O", 0.9945, 0.0376, 0.9618], ["Hf", 0.3138, 0.5272, 0.9377], ["Hf", 0.7306, 0.6891, 0.8232], ["O", 0.1873, 0.3436, 0.9611], ["O", 0.283, 0.433, 0.8582], ["O", 0.8043, 0.8851, 0.8005], ["Hf", 0.5632, 0.0477, 0.8889], ["Hf", 0.6532, 0.7014, 0.6632], ["O", 0.6578, 0.8519, 0.6356], ["Hf", 0.8285, 0.0027, 0.9348], ["O", 0.5303, 0.9137, 0.7385], ["Hf", 0.7246, 0.4312, 0.8785], ["O", 0.0547, 0.354, 0.7531], ["O", 0.9313, 0.5011, 0.7471], ["O", 0.0093, 0.6861, 0.6866], ["O", 0.1764, 0.5868, 0.916], ["O", 0.3084, 0.6658, 0.6368], ["O", 0.1926, 0.3478, 0.6336], ["O", 0.3664, 0.7245, 0.8477], ["O", 0.8793, 0.1715, 0.6949], ["O", 0.6022, 0.8404, 0.6875], ["Hf", 0.374, 0.564, 0.8262], ["O", 0.833, 0.605, 0.8531], ["O", 0.6713, 0.3371, 0.6383], ["O", 0.2373, 0.6848, 0.7412], ["O", 0.4317, 0.5511, 0.689], ["O", 0.6813, 0.9658, 0.9008], ["O", 0.4971, 0.5299, 0.9603], ["Hf", 0.3605, 0.8975, 0.8228], ["O", 0.5546, 0.6641, 0.8025], ["Hf", 0.9416, 0.3555, 0.7179], ["Hf", 0.1709, 0.1713, 0.9368], ["O", 0.1611, 0.9715, 0.689], ["O", 0.0859, 0.0049, 0.855], ["O", 0.017, 0.4619, 0.637], ["Hf", 0.1178, 0.5588, 0.7724], ["O", 0.8004, 0.3976, 0.7024], ["In", 0.8866, 0.001, 0.7119], ["O", 0.5154, 0.3305, 0.8588], ["O", 0.0686, 0.0855, 0.7938], ["O", 0.3304, 0.6637, 0.9641], ["Hf", 0.0159, 0.658, 0.8285], ["Hf", 0.4833, 0.2776, 0.8159], ["O", 0.9694, 0.4625, 0.9615], ["Hf", 0.1526, 0.6451, 0.6596], ["In", 0.3222, 0.9756, 0.9403], ["Hf", 0.4334, 0.4368, 0.8821], ["O", 0.7007, 0.8261, 0.9591], ["O", 0.7867, 0.8818, 0.7471], ["Hf", 0.4292, 0.7455, 0.7142], ["O", 0.0711, 0.754, 0.9009], ["Hf", 0.3492, 0.3711, 0.6614], ["O", 0.6834, 0.5889, 0.6954], ["O", 0.3005, 0.1402, 0.9621], ["Hf", 0.511, 0.4907, 0.724], ["In", 0.1917, 0.2909, 0.7748], ["O", 0.3394, 0.328, 0.7423], ["Hf", 0.0276, 0.6311, 0.9362], ["In", 0.606, 0.8226, 0.7719], ["In", 0.1787, 0.8291, 0.719], ["In", 0.6427, 0.7766, 0.8828], ["Hf", 0.228, 0.7162, 0.8807], ["O", 0.3134, 0.0224, 0.7387], ["O", 0.2953, 0.3434, 0.9132], ["O", 0.0805, 0.4562, 0.6883], ["O", 0.8086, 0.8506, 0.854], ["O", 0.1506, 0.8025, 0.9608], ["O", 0.5127, 0.529, 0.6372], ["O", 0.5996, 0.1125, 0.6874], ["O", 0.6616, 0.4764, 0.8085], ["O", 0.6852, 0.5128, 0.7471], ["O", 0.2026, 0.0286, 0.9132], ["Hf", 0.7908, 0.3038, 0.9375], ["O", 0.1667, 0.257, 0.6836], ["O", 0.4934, 0.6432, 0.7422], ["O", 0.9404, 0.4922, 0.8013], ["O", 0.6249, 0.5061, 0.9052], ["O", 0.8432, 0.1564, 0.6383], ["O", 0.3769, 0.898, 0.9021], ["O", 0.2955, 0.7728, 0.6893], ["O", 0.924, 0.7454, 0.8028], ["O", 0.6719, 0.3394, 0.9624], ["O", 0.9567, 0.1921, 0.8434], ["O", 0.4991, 0.0104, 0.9595], ["In", 0.2466, 0.15, 0.7148], ["O", 0.862, 0.4847, 0.9118], ["Hf", 0.024, 0.9118, 0.8912], ["O", 0.9123, 0.2616, 0.9077], ["Hf", 0.8466, 0.5884, 0.7143], ["O", 0.8463, 0.6501, 0.9594], ["O", 0.8187, 0.706, 0.6384], ["O", 0.231, 0.4921, 0.7948], ["O", 0.4485, 0.3045, 0.6911], ["O", 0.5222, 0.0346, 0.6372], ["Hf", 0.0273, 0.295, 0.659], ["Hf", 0.9561, 0.0276, 0.8305], ["Hf", 0.9544, 0.9023, 0.7686], ["O", 0.3721, 0.0706, 0.805], ["O", 0.5113, 0.0287, 0.8499], ["O", 0.0382, 0.0154, 0.635], ["O", 0.9804, 0.772, 0.7409], ["O", 0.9983, 0.0691, 0.9088], ["O", 0.1856, 0.7266, 0.8], ["O", 0.069, 0.5458, 0.8587], ["Hf", 0.9664, 0.3352, 0.8692], ["O", 0.1218, 0.7842, 0.6357], ["O", 0.4973, 0.9058, 0.7938], ["In", 0.4727, 0.0396, 0.7634], ["O", 0.0577, 0.0676, 0.7388], ["Hf", 0.5291, 0.208, 0.6627], ["Hf", 0.6826, 0.6376, 0.9394], ["Hf", 0.7628, 0.4407, 0.7774], ["O", 0.5592, 0.6051, 0.8538], ["O", 0.8089, 0.8041, 0.9119], ["O", 0.6306, 0.2317, 0.9067], ["O", 0.8512, 0.8587, 0.6814]]}, "definitions": "The barrier for holes is the channel's valence edge less the insulator's, and that for electrons is the insulator's conduction edge less the channel's. By our own rule, the glass's valence edge passes over one filled level for every 20 anions, which in oxides usually puts it 0.2 to 0.7 eV under the highest, and with nitrogen can put it further. Its conduction edge passes over up to as many empty levels that are spread over fewer than ten atoms.", "run_times": ["r²SCAN and HSE06 on the channel's crystal (4 atoms): 11 s on 16 vCPUs (Intel Xeon).", "melt, quench and vibrations of the glass with PET-MAD, 6 runs (116 atoms): 917 to 993 s each on 4 vCPUs (Intel Xeon).", "r²SCAN relaxation of the glass in the DFT code, 6 runs (116 atoms): 308 to 1,742 s each on 16 vCPUs (AMD EPYC, Intel Xeon).", "levels of the glass in the DFT code, once with HSE06 and twice with dielectric-dependent PBE0, 6 runs (116 atoms): 641 to 808 s each on 16 vCPUs (AMD EPYC).", "melt and quench of the insulator on the channel with PET-MAD, 10 runs (293 atoms): 1,202 to 4,118 s each on 16 vCPUs (AMD EPYC).", "r²SCAN relaxation of the stack in the DFT code, 10 runs (383 atoms): 450 to 1,464 s each on 16 vCPUs (AMD EPYC, Intel Xeon)."]}